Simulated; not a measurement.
{"material": "amorphous Si₇₆K₂₄ oxide", "family": "silicate glasses and oxynitrides", "design": {"base": "Si", "second": "K", "second_percent": 24, "third": null, "third_percent": 0, "fourth": null, "fourth_percent": 0, "nitrogen": 0}, "nominal_atomic_percent": {"K": 9.09, "O": 62.12, "Si": 28.79}, "method": "One cell of this glass, which learned potentials quenched from the melt and DFT then relaxed. One cell's values scatter about the glass's. Springs kept the hot anions from pairing. So fast a quench leaves more disorder than a real glass has, and the composition may really crystallise or unmix. VASP then calculated the cells in r²SCAN+rVV10 at one k-point, without spin. A cell counts as relaxed if no force is over 0.15 eV/Å. A learned potential proposes how the ions follow a strain or a field, and directions in which it slides are pinned. That can leave one cell's modulus a fifth too high. The moduli are Voigt's averages, an upper bound. Neighbours are counted within 1.32 times the cation's usual distance to its three nearest anions, and their means are over the cations. The mean bond length averages each kind of bond's median. The formation energy is from the elements' crystals and molecules, whose runs had their own cutoff and k-meshes, with no correction. The electrons' responses are plain r²SCAN's. The spectrum is of independent electrons on a finer mesh, with the empty bands raised by HSE06's shift. Tauc's line is fitted where α is 30,000 to 200,000 per cm, and no gap is given where it ends well below the cells' lowest transitions. The index is at 633 nm, from ε∞ in a finite field, with that spectrum's dispersion.", "check_against_measurements": {"summary": "Against measurements on dense films and bulk glasses of oxides and oxynitrides, this method's mean error, and its root-mean-square error in a change, were: density 1% low and 5% (45 cases); Young's modulus 18% low and 21% (29 cases); index 1% high and 3% (34 cases); dielectric constant κ 3% low and 37% (76 cases); Tauc gap 13% low and 23% (31 cases, and 1 with no value). Over amorphous materials of all sorts, they were 1% high and 2% for 50 bond lengths, and 1% high and 13% for 53 coordination numbers. No formation energy or thermal conductivity was compared.", "properties": {"density": {"bar": "met", "least_change_taken_as_resolved": "12%"}, "Young's modulus": {"bar": "missed, with an error in a change of 21% (23% among films), against a bar of 11% and 64% for predicting no change", "least_change_taken_as_resolved": "26%"}, "refractive index": {"bar": "missed, with an error in a change of 4.1% among films, against a bar of 3.5% and 19% for predicting no change", "least_change_taken_as_resolved": "7%"}, "dielectric constant κ": {"bar": "missed, with an error in a change of 37% (45% among films), against a bar of 15% and 90% for predicting no change", "least_change_taken_as_resolved": "57%"}, "Tauc gap": {"bar": "missed, with an error in a change of 23%, against a bar of 9% and 39% for predicting no change", "least_change_taken_as_resolved": "26%"}, "mean bond length": {"bar": "missed, with an error in a change of 2.7% among films, against a bar of 2% and 22% for predicting no change", "least_change_taken_as_resolved": "4%"}, "mean coordination number": {"bar": "missed, with an error in a change of 13% (15% among films), against a bar of 10% and 69% for predicting no change", "least_change_taken_as_resolved": "17%"}}}, "atoms_in_the_cell": {"K": 8, "O": 60, "Si": 28}, "density_g_per_cm3": 2.266, "youngs_modulus_gpa": 50.07, "mean_coordination": 4.75, "mean_bond_length_angstrom": 2.108, "formation_energy_ev_per_atom": -2.9, "bulk_modulus_gpa": 29.839, "shear_modulus_gpa": 20.515, "failures": [], "structure_from_the_learned_potential": {"cubic_cell_side_angstrom": 11.485, "positions_angstrom": {"K": [[1.124, 8.197, 10.295], [7.922, 7.726, 7.842], [11.145, 10.864, 0.95], [5.84, 10.984, 5.224], [1.453, 3.977, 3.77], [0.694, 7.353, 2.64], [10.247, 4.698, 9.04], [3.167, 7.796, 5.873]], "O": [[10.31, 9.932, 6.435], [5.86, 9.593, 1.451], [1.536, 3.813, 10.395], [10.447, 5.467, 4.553], [3.996, 9.412, 3.268], [2.911, 6.262, 3.833], [4.771, 2.611, 1.927], [1.269, 9.812, 5.456], [5.785, 0.275, 11.318], [10.095, 3.635, 2.798], [10.797, 10.892, 4.03], [3.981, 8.003, 8.716], [9.285, 3.914, 0.247], [5.721, 8.943, 6.876], [3.785, 11.228, 1.436], [6.143, 0.509, 2.458], [3.847, 1.395, 6.889], [5.346, 5.142, 3.63], [6.664, 4.644, 5.878], [5.511, 10.032, 9.345], [3.318, 5.685, 9.665], [0.948, 0.957, 5.257], [8.369, 9.955, 4.525], [7.632, 2.728, 10.195], [4.255, 3.976, 6.277], [8.044, 5.793, 9.563], [3.298, 3.304, 8.574], [5.231, 5.905, 7.814], [9.847, 6.199, 7.061], [6.42, 0.929, 8.809], [7.364, 2.558, 1.37], [4.826, 7.182, 2.107], [9.035, 0.625, 5.729], [0.274, 4.397, 1.006], [6.46, 8.437, 3.763], [7.996, 4.833, 3.732], [1.766, 2.982, 6.505], [6.457, 2.748, 3.907], [7.835, 7.241, 0.34], [8.651, 7.406, 5.011], [5.688, 6.777, 10.322], [10.399, 8.304, 0.383], [6.078, 3.447, 8.152], [3.577, 10.313, 7.53], [11.262, 7.759, 5.337], [8.376, 2.32, 7.669], [1.961, 9.229, 1.368], [0.805, 8.523, 7.763], [4.094, 3.526, 11.016], [9.834, 6.058, 1.678], [3.866, 0.576, 9.428], [1.904, 11.098, 3.238], [9.366, 3.164, 5.317], [10.867, 1.983, 7.136], [8.83, 8.303, 2.509], [2.256, 2.765, 1.255], [3.591, 4.95, 1.682], [1.598, 0.675, 7.863], [0.026, 1.821, 0.076], [6.775, 4.815, 0.21]], "Si": [[7.139, 2.378, 8.718], [4.786, 9.292, 8.07], [6.558, 4.358, 4.281], [9.248, 7.524, 1.105], [0.894, 11.024, 4.467], [10.041, 6.688, 5.607], [9.385, 2.026, 6.453], [0.889, 1.608, 6.726], [7.158, 6.168, 10.793], [3.308, 2.933, 7.033], [6.22, 2.135, 2.414], [3.708, 3.461, 1.104], [5.3, 8.613, 2.633], [9.633, 10.702, 5.182], [8.089, 8.449, 3.915], [5.403, 0.096, 9.764], [5.384, 11.133, 1.272], [7.722, 3.522, 0.114], [9.452, 4.268, 4.139], [4.112, 5.927, 2.881], [4.596, 6.577, 9.176], [3.046, 4.106, 9.929], [0.942, 3.046, 0.277], [3.191, 0.321, 7.968], [5.597, 4.531, 7.067], [0.188, 8.951, 6.417], [10.207, 4.52, 1.414], [2.848, 10.153, 2.257]]}}, "structure_relaxed_by_dft": {"cubic_cell_side_angstrom": 11.469, "positions_angstrom": {"K": [[1.166, 8.232, 10.338], [7.995, 7.795, 7.941], [10.989, 10.891, 0.923], [5.819, 10.965, 5.23], [1.463, 3.961, 3.75], [0.661, 7.37, 2.677], [10.207, 4.62, 9.037], [3.15, 7.721, 5.901]], "O": [[10.312, 9.937, 6.446], [5.858, 9.573, 1.434], [1.537, 3.782, 10.359], [10.425, 5.469, 4.56], [4.0, 9.413, 3.258], [2.892, 6.244, 3.813], [4.778, 2.599, 1.908], [1.276, 9.787, 5.451], [5.786, 0.288, 11.303], [10.113, 3.635, 2.794], [10.783, 10.845, 4.013], [3.972, 8.0, 8.705], [9.28, 3.905, 0.25], [5.742, 8.919, 6.875], [3.778, 11.211, 1.419], [6.135, 0.496, 2.468], [3.862, 1.388, 6.857], [5.338, 5.141, 3.606], [6.678, 4.666, 5.853], [5.501, 10.02, 9.339], [3.3, 5.671, 9.634], [0.92, 0.95, 5.245], [8.354, 9.926, 4.546], [7.63, 2.719, 10.179], [4.28, 3.974, 6.241], [8.021, 5.778, 9.583], [3.301, 3.298, 8.532], [5.217, 5.907, 7.797], [9.825, 6.176, 7.088], [6.394, 0.938, 8.787], [7.378, 2.524, 1.375], [4.809, 7.176, 2.087], [9.039, 0.634, 5.704], [0.297, 4.402, 0.988], [6.445, 8.411, 3.756], [7.985, 4.83, 3.677], [1.786, 2.985, 6.452], [6.444, 2.747, 3.91], [7.781, 7.212, 0.394], [8.614, 7.374, 5.035], [5.658, 6.757, 10.326], [10.34, 8.298, 0.355], [6.083, 3.462, 8.135], [3.585, 10.302, 7.51], [11.224, 7.754, 5.36], [8.357, 2.305, 7.647], [1.942, 9.208, 1.388], [0.825, 8.516, 7.778], [4.104, 3.507, 10.974], [9.83, 6.051, 1.676], [3.847, 0.58, 9.417], [1.919, 11.1, 3.244], [9.318, 3.174, 5.296], [10.856, 2.026, 7.112], [8.829, 8.279, 2.535], [2.264, 2.749, 1.231], [3.594, 4.937, 1.655], [1.6, 0.697, 7.841], [11.467, 1.825, 0.079], [6.753, 4.784, 0.233]], "Si": [[7.128, 2.378, 8.701], [4.788, 9.279, 8.057], [6.554, 4.365, 4.258], [9.217, 7.51, 1.116], [0.894, 10.998, 4.46], [10.012, 6.672, 5.631], [9.372, 2.039, 6.43], [0.889, 1.628, 6.702], [7.122, 6.147, 10.809], [3.326, 2.931, 6.99], [6.221, 2.124, 2.417], [3.715, 3.447, 1.079], [5.293, 8.6, 2.62], [9.626, 10.683, 5.179], [8.07, 8.421, 3.935], [5.386, 0.104, 9.752], [5.38, 11.116, 1.268], [7.72, 3.502, 0.121], [9.437, 4.273, 4.118], [4.099, 5.917, 2.857], [4.579, 6.57, 9.162], [3.044, 4.086, 9.892], [0.944, 3.034, 0.264], [3.191, 0.326, 7.946], [5.611, 4.544, 7.044], [0.198, 8.941, 6.43], [10.216, 4.517, 1.405], [2.84, 10.146, 2.255]]}}, "run_times": ["melt and quench on the learned potential PET-MAD-S 1.6 (with VASP's single points, to correct its pressure), 6 runs (96 to 102 atoms): 3,376 to 11,395 s each on 4 vCPUs (AMD EPYC, Intel Xeon).", "r²SCAN+rVV10 relaxation in VASP, 6 runs (96 to 102 atoms): 307 to 1,475 s each on 16 vCPUs (AMD EPYC, Intel Xeon).", "r²SCAN response to a field in VASP, 4 runs (99 to 102 atoms): 767 to 1,479 s each on 16 vCPUs (AMD EPYC, Intel Xeon).", "r²SCAN+rVV10 force constants in VASP, 4 runs (99 to 102 atoms): 575 to 967 s each on 16 vCPUs (AMD EPYC, Intel Xeon).", "r²SCAN+rVV10 elastic constants in VASP, 6 runs (96 to 102 atoms): 670 to 1,703 s each on 16 vCPUs (AMD EPYC, Intel Xeon).", "HSE06 levels in VASP, 4 runs (99 to 102 atoms): 154 to 232 s each on 16 vCPUs (AMD EPYC, Intel Xeon).", "r²SCAN optical spectrum in VASP, 4 runs (99 to 102 atoms): 575 to 959 s each on 16 vCPUs (AMD EPYC, Intel Xeon).", "r²SCAN response to a field in VASP (again, by damped steps, as the Born charges had missed their sum rule), 2 runs (99 to 102 atoms): 2,000 to 2,316 s each on 16 vCPUs (AMD EPYC, Intel Xeon)."]}